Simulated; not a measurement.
{"formula": "GeO2", "space_group": "P4_2/mnm", "property": "phonon spectrum", "method": {"name": "harmonic phonons by finite displacements in r²SCAN", "program": "The DFT code for the forces and phonopy 4.13 for the interpolation, with our own scripts for the force constants and sums", "known_error": "In our tests of r²SCAN on insulators without moments, the highest optical frequency at Γ, without any longitudinal shift, was typically 1.3% from the measured one (91 crystals) and the entropy at 298 K 1.2% (62), with nine in ten within about 6 and 4%, but one soft polar mode was 30% too low."}, "notes": ["The force constants are from frozen waves at 7 distinct wavevectors, on a superlattice that is at least 10 Å across.", "The LO–TO splitting is from Born charges and ε∞ found by perturbation theory with r²SCAN.", "The sums over the modes are given whether or not the crystal survives to each temperature, and leave out anharmonicity and thermal expansion.", "An instability between the calculated wavevectors could be missed, as could a weak one to a uniform strain.", "The Debye temperature is that of a Debye spectrum with the same mean frequency, and can lie far from the usual one, which rests on the sound waves.", "The dispersion's lines are in the reciprocal axes of the conventional cell, and run from Γ up to the wave that doubles the primitive cell. A point with * is interpolated, which is least sure for the lowest branches, and can make a real mode imaginary. At ζ = 0 the longitudinal modes have their shift for that direction.", "The remaining notes are on the crystal's structure and ground state.", "The gap in r²SCAN is typically 20 to 30% too narrow, by our tests."], "values": {"has_imaginary_modes": false, "highest_frequency_cm-1": 855, "optical_frequencies_at_gamma_cm-1": [167, 213, 311, 311, 363, 363, 475, 502, 523, 523, 648, 650, 650, 691, 855], "frequencies_at_zone_boundary_cm-1": {"M": [135, 135, 177, 177, 311, 311, 341, 341, 421, 421, 531, 531, 580, 580, 662, 662, 830, 830], "X": [161, 161, 206, 206, 258, 258, 329, 329, 441, 441, 504, 504, 601, 601, 662, 662, 845, 845], "A": [175, 175, 255, 255, 321, 321, 332, 332, 428, 428, 580, 580, 583, 583, 664, 664, 814, 814], "R": [191, 191, 203, 203, 333, 333, 339, 339, 444, 444, 519, 519, 643, 643, 714, 714, 790, 790], "Z": [203, 203, 233, 233, 352, 352, 363, 363, 406, 406, 584, 584, 643, 643, 698, 698, 782, 782]}, "dispersion_cm-1": {"(ζ, 0, 0)": {"ζ = 0": [0, 0, 0, 167, 213, 311, 363, 363, 467, 475, 502, 523, 523, 648, 650, 691, 822, 855], "ζ = 1/8*": [46, 61, 69, 179, 210, 313, 357, 358, 464, 471, 498, 522, 534, 645, 651, 686, 826, 854], "ζ = 1/4*": [90, 119, 136, 201, 204, 317, 338, 346, 456, 459, 495, 518, 555, 635, 655, 676, 834, 851], "ζ = 3/8*": [129, 169, 185, 198, 223, 301, 327, 333, 446, 447, 497, 511, 578, 620, 658, 668, 840, 848], "ζ = 1/2": [161, 161, 206, 206, 258, 258, 329, 329, 441, 441, 504, 504, 601, 601, 662, 662, 845, 845]}, "(ζ, ζ, 0)": {"ζ = 0": [0, 0, 0, 167, 213, 311, 363, 363, 467, 475, 502, 523, 523, 648, 650, 691, 822, 855], "ζ = 1/8*": [44, 65, 121, 190, 208, 313, 340, 364, 462, 466, 496, 525, 539, 642, 654, 682, 827, 854], "ζ = 1/4*": [90, 122, 194, 223, 238, 278, 321, 364, 446, 446, 499, 528, 560, 623, 660, 669, 831, 847], "ζ = 3/8*": [123, 163, 182, 187, 284, 294, 333, 355, 427, 427, 516, 530, 575, 598, 662, 663, 831, 836], "ζ = 1/2": [135, 135, 177, 177, 311, 311, 341, 341, 421, 421, 531, 531, 580, 580, 662, 662, 830, 830]}, "(0, 0, ζ)": {"ζ = 0": [0, 0, 0, 167, 213, 311, 311, 363, 363, 475, 523, 523, 648, 650, 650, 691, 787, 855], "ζ = 1/8*": [71, 71, 141, 188, 251, 314, 314, 348, 348, 469, 546, 546, 640, 640, 656, 692, 783, 852], "ζ = 1/4*": [132, 132, 239, 266, 310, 310, 325, 325, 329, 449, 591, 591, 620, 620, 670, 700, 771, 841], "ζ = 3/8*": [176, 176, 264, 264, 301, 343, 343, 359, 392, 414, 594, 594, 631, 631, 682, 710, 760, 817], "ζ = 1/2": [203, 203, 233, 233, 352, 352, 363, 363, 406, 406, 584, 584, 643, 643, 698, 698, 782, 782]}}, "density_of_states": {"bin_width_cm-1": 50, "percent_of_modes": [0, 1, 3, 9, 9, 6, 15, 7, 7, 1, 7, 7, 8, 8, 3, 3, 8, 0]}, "mean_frequency_cm-1": 455, "mean_frequency_by_element_cm-1": {"Ge": 289, "O": 538}, "debye_temperature_of_the_mean_frequency_K": 873, "widest_gap_cm-1": 20, "branch_groups": [{"branches": 10, "range_cm-1": [0, 475], "kinetic_energy_percent": {"Ge": 55, "O": 45}}, {"branches": 8, "range_cm-1": [495, 855], "kinetic_energy_percent": {"O": 94}}], "zero_point_energy_meV_per_atom": 84.6, "vibrational_free_energy_meV_per_atom": {"50 K": 85, "100 K": 84, "200 K": 79, "298 K": 68, "600 K": 3, "1000 K": -136}, "vibrational_entropy_J_per_K_mol_atoms": {"50 K": 0.3, "100 K": 2.0, "200 K": 7.6, "298 K": 13.4, "600 K": 27.3, "1000 K": 39.2}, "isochoric_heat_capacity_J_per_K_mol_atoms": {"50 K": 0.9, "100 K": 4.7, "200 K": 12.1, "298 K": 16.8, "600 K": 22.3, "1000 K": 23.9}, "isochoric_specific_heat_at_298_K_J_per_g_K": 0.482, "mean_on_site_force_constant_N_per_m": {"Ge": 440, "O": 307}, "rms_displacement_along_one_axis_at_298_K_Å": {"Ge": 0.049, "O": 0.061}, "rms_displacement_along_one_axis_at_0_K_Å": {"Ge": 0.031, "O": 0.048}, "rms_displacement_by_axis_at_298_K_Å": {"Ge": {"c": 0.043, "perpendicular to c": 0.052}, "O": {"c": 0.054, "perpendicular to c": 0.065}}}, "measured": ["The measured standard entropy is 13.23 J/(K·mol of atoms), at 298 K (quoted by the CRC Handbook of Chemistry and Physics, 2000).", "The measured highest Raman-active phonon that isn't an LO mode is 873 cm⁻¹, by Raman spectroscopy (Micoulaut et al., arXiv:cond-mat/0609730, 2006).", "A measured entropy includes any share of the spins and of the conduction electrons, and what expansion adds, which a value at a fixed volume leaves out.", "A measured frequency includes anharmonicity, which a harmonic one leaves out, and a mode that the measurement doesn't see can lie higher.", "Measured: Debye temperature 773.3 K (rutile, 293 K, from elastic constants, Hill average of single-crystal elastic constants, ultrasonic pulse).", "Measured: Debye temperature 870 K (tetragonal).", "Measured: heat capacity 50.166 J/(mol K) (tetragonal, 298 K).", "Measured: heat capacity 11.976 cal/(mol K) (tetragonal, 298 K).", "Measured: highest zone-centre phonon 870 cm⁻¹ (rutile, single crystal, nonpolarized backscattering Raman).", "Measured: highest zone-centre phonon 873 cm⁻¹ (rutile-type, 300 K, micro-Raman spectroscopy).", "Measured: highest zone-centre phonon 870 cm⁻¹ (rutile, B2g Raman).", "Measured: standard entropy 39.71 J/(mol K) (crII, 298.15 K).", "Measured: standard entropy 9.5 cal/(mol K) (tetragonal, 298 K)."], "structure": {"cell": {"a": 4.411, "c": 2.87}, "sites": [["Ge", "2a", 0, 0, 0], ["O", "4f", 0.306, 0.306, 0]], "relaxed_in": "r²SCAN", "starting_structure": "a calculated one from the Materials Project"}, "ground_state": {"method": "r²SCAN", "program": "dft", "energy_above_hull_meV_per_atom": 0, "magnetic_order": "none"}, "notes_on_the_results": {"notes": ["The optical frequencies at Γ are without the shift of the longitudinal modes, which takes none above the highest.", "The zone's boundary is listed only where a wave doubles the cell. The softest mode there has 88% of its kinetic energy on Ge and 12% on O, and moves the atoms mostly perpendicular to c. Ge moves furthest.", "The remaining notes are on the crystal's structure and ground state.", "The crystal's relaxation began in space group Pnnm with 6 atoms in the primitive cell, and ended within 0.03 Å of the higher symmetry of space group P4_2/mnm."]}, "run_times": {"this_property": ["r²SCAN single point, 17 runs: from 5 s (6 atoms, 432 k-points) to 20 s (12 atoms, 6×6×6 k-mesh) on 4 vCPUs (AMD EPYC), summing to 4.4 min.", "r²SCAN single point, 6 runs (24 atoms, 108 k-points): 11 to 17 s each on 16 vCPUs (AMD EPYC), summing to 87 s.", "r²SCAN DFPT permittivity and Born charges with their ground state (6 atoms, 250 k-points, further k-points of its own for the field's response): 10 s on 4 vCPUs (AMD EPYC).", "phonopy, phonon spectrum and thermal properties from given force constants (6 atoms): 2 s on 4 vCPUs (AMD EPYC).", "phonopy, phonon density of states from given force constants (6 atoms): 2 s on 4 vCPUs (AMD EPYC).", "phonopy, phonon dispersion from given force constants (6 atoms): 2 s on 4 vCPUs (AMD EPYC).", "Together these used 42 vCPU-minutes."]}}